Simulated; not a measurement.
{"formula": "PrRu4P12", "space_group": "Im-3", "property": "relaxed structure and ground state", "method": {"name": "BEEF-vdW", "program": "VASP 6.6.1", "in_general": "The crystal is relaxed with density functional theory in VASP, a plane-wave PAW code, using BEEF-vdW, a nonlocal van der Waals functional that was trained on molecules, solids and surfaces, with spin. DFT starts from a learned potential's guess (PET-MAD or PET-OMat) where that lies near the starting structure, and from the starting structure too where the guess goes far. A few collinear magnetic orders are tried wherever a moment survives, and the relaxation keeps the starting symmetry unless such an order lowers it. All this is at 0 K, for perfectly ordered crystals, without zero-point energy, spin–orbit coupling or a Hubbard U. VASP gives the energies, forces and stresses, and our own optimiser moves the atoms and the cell, with the stress corrected for the finite cutoff.", "caveats": ["Holding 4f in the core can leave false steps in formation energy against La and Lu, which keep it in the valence. We haven't measured them in BEEF-vdW. A frozen 4f shell overstates the lanthanides' contraction. In our r²SCAN tests against measured cells, insulators' volumes were typically 2% too large with Pr or Nd and 1 to 2% too small with Dy to Tm, against 0.5% too large with Y, La or Lu.", "Our PAW files hold the 4f electrons of Pr in the core, as those of a trivalent ion, so its 4f moments and levels are left out unless a method treats that shell by name."]}, "notes": ["Pr is calculated as trivalent, with its 4f electrons held in the core, so their moment and levels are left out.", "Holding 4f in the core can leave false steps in formation energy against La and Lu, which keep it in the valence. We haven't measured them in BEEF-vdW. A frozen 4f shell overstates the lanthanides' contraction. In our r²SCAN tests against measured cells, insulators' volumes were typically 2% too large with Pr or Nd and 1 to 2% too small with Dy to Tm, against 0.5% too large with Y, La or Lu."], "values": {"volume_Å3_per_atom": 15.71, "density_g_per_cm3": 5.7, "formation_energy_eV_per_atom": -0.625, "band_gap_eV": 0.0, "magnetic_order_without_4f_moments": "none"}, "structure": {"cell": {"a": 8.114}, "sites": [["Pr", "2a", 0, 0, 0], ["Ru", "8c", 0.25, 0.25, 0.25], ["P", "24g", 0, 0.1428, 0.3583]], "relaxed_in": "BEEF-vdW", "starting_structure": "a calculated one from the Materials Project", "before_relaxation": {"space_group": "Im-3", "cell": {"a": 8.072}, "sites": [["Pr", "2a", 0, 0, 0], ["Ru", "8c", 0.25, 0.25, 0.25], ["P", "24g", 0, 0.1434, 0.3584]]}}, "notes_on_the_results": {"notes": ["Relaxed PrRu₄P₁₂: space group Im-3, 17 atoms in the primitive cell, 15.71 Å³ per atom, 5.70 g/cm³", "Neighbours: Pr has 12 P at 3.13 Å and 8 Ru at 3.51 Å. Ru has 6 P at 2.38 Å and 2 Pr at 3.51 Å [RuP₆ octahedron, angles 82 to 98°]. P has 2 P at 2.30 and 2.32 Å, 2 Ru at 2.38 Å and 1 Pr at 3.13 Å.", "Formation energy: −0.625 eV per atom, from double hcp Pr (space group P6_3/mmc), hcp Ru (space group P6_3/mmc) and black P (space group Cmce; measured enthalpies usually start from red P or else from white P, which lies higher).", "Magnetism: no moments survive from a start with parallel spins. Pr's 4f moment is left out, since its 4f electrons are held in the core.", "Band gap (BEEF-vdW): none, so it is a metal. The density of states at the Fermi level, averaged over about 0.1 eV, is 0.26 per eV per atom."]}, "run_times": {"this_calculation": ["The learned potential PET-OMat, first guess at the structure, which DFT may not use (17 atoms): 8 s on 4 vCPUs (AMD EPYC).", "VASP, BEEF-vdW single point, 2 runs (17 atoms): 30 s (3×3×3 k-mesh, spin-polarised, light settings) and 1.8 min (6×6×6 k-mesh) on 32 vCPUs.", "The learned potential PET-OMat, finite-difference Hessian to precondition DFT's relaxation (17 atoms): 17 s on 4 vCPUs (AMD EPYC).", "VASP, BEEF-vdW relaxation (17 atoms, 5×5×5 k-mesh, 4 steps): 4.6 min on 32 vCPUs (AMD EPYC).", "VASP, BEEF-vdW single point with band energies (17 atoms, 6×6×6 k-mesh, bands at 35 k-points): 1.8 min on 32 vCPUs (Intel Xeon).", "Together these used 4.7 vCPU-hours."]}}